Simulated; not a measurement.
{"formula": "Cu10Te4S13", "space_group": "Cm", "property": "point defect", "of": {"defect": "N on S's site", "site": ["S", "2a", 0.9631, 0, 0.2229]}, "method": {"name": "HSE06 supercell at one k-point, with the atoms held where r²SCAN left them after a search in PBEsol, and corrected for its size", "program": "VASP 6.6.1, with our DFT code for the band gap and the permittivities, our DFT code for the step to the valence-band top, and pydefect 0.10.1 for the correction", "known_error": "Only two deep acceptors' levels were checked, which were 0.06 and 0.13 eV deeper than measured. Any check of this hybrid's levels against measurement, here or in the notes, used r²SCAN's step from the supercell's highest filled level to the valence-band top. None was repeated with the hybrid's own step, which is used here. That step is calculated in our DFT code, and is taken to be the same in VASP."}, "notes": ["Only the nearest neighbours are listed, so longer bonds may be left out.", "The remaining notes are on the crystal's structure and ground state.", "r²SCAN puts Cu's and Ag's filled d levels too high, so such a compound's gap is typically 0.6 to 1.1 eV too narrow, and can close."], "caution": "Some of these results are doubtful; see the notes after them.", "values": {"host_band_gap_eV": 1.25, "stable_charges": [0, -1], "transition_levels": [{"charges": "0/-1", "above_valence_band_eV": null, "below_conduction_band_eV": null}]}, "structure": {"cell": {"a": 10.142, "b": 14.619, "c": 8.914, "beta": 124.49}, "sites": [["Cu", "2a", 0, 0, 0], ["Cu", "2a", 0.4311, 0, 0.9897], ["Cu", "4b", 0.0952, 0.3742, 0.7456], ["Cu", "4b", 0.2147, 0.2545, 0.4976], ["Cu", "4b", 0.3305, 0.1098, 0.2265], ["Cu", "4b", 0.3356, 0.3747, 0.2451], ["Te", "2a", 0.2112, 0, 0.5283], ["Te", "2a", 0.6991, 0, 0.4696], ["Te", "4b", 0.4698, 0.2646, 0.9831], ["S", "2a", 0.2286, 0, 0.02], ["S", "2a", 0.7419, 0, 0.7711], ["S", "2a", 0.9631, 0, 0.2229], ["S", "4b", 0.0781, 0.3867, 0.9921], ["S", "4b", 0.1995, 0.2363, 0.7438], ["S", "4b", 0.3419, 0.1263, 0.4807], ["S", "4b", 0.3693, 0.3747, 0.5203], ["S", "4b", 0.453, 0.2401, 0.2453]], "relaxed_in": "r²SCAN", "starting_structure": "a calculated one from the Open Quantum Materials Database"}, "ground_state": {"method": "r²SCAN", "program": "our DFT code", "energy_above_hull_meV_per_atom": 19, "magnetic_order": "none"}, "notes_on_the_results": {"notes": ["Charges from +1 to −1 were calculated, in a supercell of 54 atoms whose images lie 10.1 Å apart. There, at one mean-value k-point, away from Γ, VASP relaxed twelve defect structures with PBEsol, and then, with r²SCAN, the best at each charge that the defect held. A relaxation stops, often at its first step in the second functional, once it is predicted to gain under 4 meV more in the first or 8 meV in the second, and that gain is counted. One that runs out of steps may have up to 50 meV left. The size correction (after Kumagai and Oba) uses a static permittivity of 12.5 to 13.7 by axis. Of three sites it is on the one that is lowest at a charge of −1, by 0.08 and 0.32 eV in PBEsol. Its other charges were started only there, and on another site its levels may differ. Of the eight sites that S has, only three were calculated.", "VASP then ran HSE06 on three of the defect's structures and on the perfect cell, with the atoms held. Those are the states that were stable in r²SCAN or might become so, and the hybrid hasn't tested any other charge. The valence-band top is the perfect cell's highest level, moved by HSE06's own step from its k-point to the true top, and the gap of 1.2 eV is HSE06's by our DFT code. These values leave out spin–orbit coupling, which narrows the ground state's gap by 0.02 eV. The step from the perfect cell's highest filled level to the valence-band top is 0.29 eV, by two HSE06 runs in our DFT code on r²SCAN's structures: the perfect supercell at its one k-point, and the crystal's own cell on a k-mesh. Having only one k-point shifts that level, usually downwards through the exact exchange, and counting the step from it cancels that error.", "A carrier that is widely spread in r²SCAN isn't shown to be localised in the hybrid. In so small a cell its exchange with itself and the size correction then make its level too deep, so that isn't settled. In our tests such acceptors came out 0.15 to 0.35 eV deeper than measured.", "As the Fermi level rises through the gap, the defect's charge goes from 0 to −1. (0/−1) isn't settled, and came out 0.25 eV above the valence-band top and 1.00 eV below the conduction-band bottom. No positive state was found to be stable in the gap.", "Counting from the valence-band top, the study from r²SCAN's energies, in the same gap, has (+1/−1) at 0.12 eV. Not all of that study's levels are settled.", "At a charge of −1, it has 3 Cu at 1.94 to 2.05 Å and 1 Te at 1.96 Å, where S had 3 Cu at 2.22 to 2.31 Å and 1 Te at 2.45 Å. At a charge of 0, with one unpaired electron and 60% of the atoms' spin on two Cu and one N, it has 3 Cu at 1.94 to 2.03 Å and 1 Te at 1.98 Å, where S had 3 Cu at 2.22 to 2.31 Å and 1 Te at 2.45 Å.", "At a charge of −1, HSE06 leaves a force of 0.7 eV/Å, net of any in the perfect cell, on an atom, so that state might gain up to some tenths of an eV by relaxing."]}, "run_times": {"this_property": ["Our DFT code, HSE06 single point with band energies (27 atoms, 3×3×3 k-mesh, bands at 5 k-points): 6.3 min on 32 vCPUs (AMD EPYC).", "Our DFT code, r²SCAN single point with band energies (27 atoms, 32 k-points, bands at 4 k-points): 13 s on 16 vCPUs (AMD EPYC).", "Our DFT code, r²SCAN DFPT Γ-point phonons, permittivity and Born charges with their ground state (27 atoms, 45 k-points, 135-point k-mesh for the density and further k-points of its own for the field's response): 14 min on 16 vCPUs (AMD EPYC).", "pydefect, finite-size charge corrections, 13 runs: 2 to 3 s each on 4 vCPUs (AMD EPYC), summing to 28 s.", "Our DFT code, HSE06 single point of the perfect supercell for the step to the valence-band top (54 atoms, 1 k-point): 32 s on 16 vCPUs (Intel Xeon).", "Our DFT code, HSE06 single point with band edges for the step to the valence-band top (27 atoms, 64 k-points): 2.9 min on 16 vCPUs (Intel Xeon).", "Its runs, timed or not, include those on the perfect crystal, and the semilocal search for the defect's structures."]}}